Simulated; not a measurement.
{"formula": "Co", "space_group": "P6_3/mmc", "property": "the elastic constants, and the bulk, shear and Young's moduli", "method": {"name": "small strains, starting from the crystal as relaxed in PBEsol", "program": "our DFT code", "run_in": "PBEsol", "as_run": ["Our DFT code strained the relaxed crystal, in PBEsol."], "in_general": "The cell is strained slightly along each independent direction, its atoms are relaxed, and the elastic constants are read from the stresses, in the ground state's own method and magnetic order. The moduli are Hill's means for a dense polycrystal at 0 K. They say how a perfect crystal gives at first, and nothing of when it yields or breaks. Our DFT code, VASP or ABINIT gives the forces and stresses, and our own scripts fit the constants to them. Outside our DFT code they also relax the atoms, and they correct VASP's stress for its cutoff."}, "notes": ["Our DFT code strained the relaxed crystal, in PBEsol."], "structure": {"cell": {"a": 2.457, "c": 3.968}, "sites": [["Co", "2c", "1/3", "2/3", 0.25]], "relaxed_in": "PBEsol", "starting_structure": "a measured one from the Crystallography Open Database"}, "values": {"bulk_modulus_in_GPa": 247, "shear_modulus_in_GPa": 122, "Young's_modulus_in_GPa": 314}, "notes_on_the_results": {"notes": ["Elastic constants in GPa (atoms relaxed under strains of about 2%, x along a and y in the plane of a and b): C₁₁ = 418, C₁₂ = 194, C₁₃ = 132, C₃₃ = 471, C₄₄ = 112.", "A polycrystal, by Hill's mean: bulk modulus 247 GPa, shear modulus 122 GPa, Young's modulus 314 GPa, Poisson's ratio 0.29."]}, "run_times": {"this_calculation": ["Our DFT code, PBEsol relaxation in a fixed cell for the elastic constants, 5 runs (2 atoms, 22,869 k-points, spin-polarised): from 6 s (1 step) to 2.3 min (4 steps) on 16 vCPUs, summing to 4.2 min."]}}